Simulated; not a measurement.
{"material": "amorphous SiO₂/largely crystalline HfO₂ with an oxide layer of 75% Ga and 25% Pr", "family": "dipole layers between amorphous silica and largely crystalline hafnia", "design": {"dopant": "Ga", "codopant": "Pr", "share": 25}, "added_cations_1e14_per_cm2": {"Ga": 5.44, "Pr": 1.81}, "method": "Learned potentials made this structure. NEP89 quenched the two films, and PET-MAD relaxed them, and then, with every mass set to 25 u, melted the middle of the stack at 5000 K, held it at 3200 K for 4.5 ps, cooled it to 1400 K in 9 ps and then to 100 K, and relaxed it. r²SCAN in our DFT code at 500 eV (PAW, Γ point, dipole correction) then relaxed it for up to 12 steps, towards 0.12 eV/Å. Atoms tagged 0 stayed where the potentials put them, and those tagged 2 moved as one body. The undoped stacks' and crystalline oxides' values were calculated beforehand in our DFT code, with the same PAW files. A threshold shift is the vacuum step of a blank, which is the same stack with a layer of HfO₂, less this stack's. The learned potential is poor for open 4f shells, so it melted La in place of Pr, and only the DFT relaxation tells the two apart. There Pr is trivalent, with its 4f electrons held in the core, so their levels are left out of the gap.", "check_against_measurements": "This method missed its check: for six elements, differences between mean shifts were 0.32 V off, where 0.25 was allowed and predicting no change gives 0.44. That supports a large change's direction, and not its size. The other quantities are unchecked. No measured shift was compared for Ga. No measured shift was compared for Pr.", "limits": "There is no silicon channel, gate metal or fixed charge, and the layer was put at the interface by hand. The potentials have no explicit long-range electrostatics. PET-MAD's energies favour large dipoles more than r²SCAN's do, so it probably exaggerates differences between layers. The slab's free faces can set its gap. The melt's height is fixed by an assumed volume for each oxide, which the added thickness mostly repeats.", "note": "This is one small glass. Its step scatters from glass to glass by 0.6 to 1.2 V, depending on the layer, so only the mean of many is a prediction. A state's shares are as our DFT code divides it among the atoms, and another division would give other shares.", "caution": "Some of these results are doubtful; see the notes after them.", "zero_of_the_shifts": "The blank only adds HfO₂ to HfO₂, which should shift nothing, yet its vacuum step lies 0.26 ± 0.05 V from that of the stack with no layer, for an unknown cause. So the zero of these shifts is unsure by about that much, and those from the blank were mostly more negative than the measured ones. This layer's mean shift is negative from the blank and positive from the stack with no layer, so the calculation doesn't show which way it moves a threshold.", "threshold_shift_of_all_cells_V": {"mean": -0.034, "standard_error": 0.068, "cells": 127, "mean_from_the_stack_with_no_layer": 0.227}, "r2SCAN": {"vacuum_step_hafnia_less_silica_eV": -1.575, "slab_gap_eV": 4.248, "highest_filled_state_shares": {"O": 0.95, "Si": 0.0, "Hf": 0.04, "Ga": 0.0, "Pr": 0.0}, "lowest_empty_state_shares": {"O": 0.42, "Si": 0.0, "Hf": 0.56, "Ga": 0.02, "Pr": 0.0}, "threshold_shift_V": 0.285, "largest_force_left_eV_per_angstrom": 0.077, "dopants": {"Ga": {"effective_coordination_number": 4.22, "oxygen_bond_angstrom": 1.886, "share_of_its_oxygens_on_Si": 0.37, "share_of_its_oxygens_on_Hf": 0.68}, "Pr": {"effective_coordination_number": 4.64, "oxygen_bond_angstrom": 2.385, "share_of_its_oxygens_on_Si": 0.44, "share_of_its_oxygens_on_Hf": 0.56}}, "Si_O_Si_bridges": 43, "oxygens_on_one_Si": 10, "O_O_bonds": 0}, "structure_from_the_learned_potentials": {"cell_angstrom": [10.5, 10.5, 29.0], "elements": "O O O Si O Si Si Si Si O O O Si O O Si O O Si O Si O O Si O Si O Si O Si O O O O O Si O O Si O Si O O O O O O Si O O O O O O O Si O Si Si Si Si O Si O O O O O Si O O O O Hf O Hf Hf O O O O O O O O O Hf Hf O O O Hf O Hf O O O O Hf O Hf O O O Hf O Hf Hf O O O O Hf Hf Hf O Hf Hf O Hf O O O Hf Hf Hf O O O Hf O Hf O O O O O O O O Hf O O O Ga Ga O O Pr O O O Ga Ga O Pr O Ga Ga O O O O O", "tags": "10100111100101111100001100001000111111010101001000010001111010110101010022122122122221112121112222212211211121221221111211112212122111212111122211111111111111111111", "positions_angstrom": [[2.835, 5.148, 10.529], [8.64, 5.703, 7.754], [1.929, 9.698, 9.321], [5.654, 4.928, 6.945], [6.681, 10.021, 9.054], [6.094, 0.989, 9.324], [10.434, 3.313, 11.579], [2.856, 6.27, 11.725], [1.611, 4.817, 9.484], [6.353, 4.644, 8.391], [8.553, 8.902, 7.636], [1.232, 2.588, 12.318], [1.719, 0.686, 8.735], [10.196, 1.64, 14.486], [9.433, 6.858, 11.525], [9.779, 0.393, 13.452], [4.776, 0.966, 10.248], [0.465, 0.115, 12.352], [2.967, 1.622, 6.166], [2.766, 3.223, 5.855], [8.082, 9.222, 9.134], [2.188, 3.916, 8.224], [7.812, 7.739, 9.738], [1.554, 1.128, 11.668], [8.873, 7.211, 5.607], [7.969, 4.474, 8.601], [9.904, 9.843, 5.595], [2.728, 4.519, 6.809], [9.487, 3.99, 12.676], [0.227, 0.651, 6.136], [0.451, 7.987, 6.977], [4.494, 1.259, 5.673], [9.652, 2.163, 10.756], [8.974, 10.186, 10.104], [8.26, 4.95, 10.103], [2.814, 8.396, 9.606], [1.548, 1.524, 10.082], [7.47, 3.227, 14.866], [8.563, 2.838, 6.213], [2.947, 0.384, 11.96], [8.208, 5.837, 6.184], [7.217, 1.704, 10.26], [2.876, 1.287, 7.76], [8.46, 0.748, 12.542], [8.455, 3.114, 7.827], [5.592, 3.574, 6.079], [1.943, 6.07, 13.049], [9.53, 8.482, 6.423], [0.432, 0.506, 7.752], [6.58, 5.996, 6.136], [1.726, 0.815, 5.474], [2.257, 7.557, 10.894], [4.114, 5.325, 7.07], [0.811, 6.047, 8.763], [7.326, 1.817, 5.798], [8.117, 6.483, 10.727], [6.289, 6.732, 14.238], [4.31, 10.301, 11.269], [5.84, 5.973, 12.867], [1.43, 6.865, 7.511], [8.541, 1.04, 10.924], [1.761, 5.754, 6.36], [5.856, 3.559, 14.527], [0.455, 4.249, 10.408], [8.563, 4.352, 5.528], [4.332, 6.423, 12.411], [5.712, 1.647, 7.912], [4.192, 8.982, 10.292], [5.797, 2.002, 6.341], [9.556, 9.584, 14.352], [2.737, 7.598, 8.141], [9.898, 2.016, 5.832], [8.098, 3.011, 21.713], [9.572, 10.01, 23.097], [3.896, 8.036, 16.042], [9.574, 3.01, 23.097], [1.735, 8.26, 21.994], [5.631, 10.058, 18.361], [0.368, 4.758, 23.465], [2.848, 6.51, 21.709], [10.495, 7.397, 17.583], [5.569, 6.512, 21.516], [8.427, 1.261, 23.526], [3.176, 4.76, 23.524], [8.096, 6.513, 21.713], [9.022, 7.14, 15.57], [2.646, 3.969, 18.412], [5.515, 6.607, 19.364], [0.367, 8.261, 23.468], [4.108, 2.216, 18.767], [5.568, 10.01, 21.516], [3.908, 9.995, 19.544], [3.216, 10.237, 17.631], [9.923, 5.6, 16.735], [0.321, 3.009, 21.509], [5.616, 1.26, 23.472], [2.85, 3.01, 21.709], [8.427, 8.262, 23.526], [4.322, 3.009, 23.099], [2.673, 2.615, 16.545], [6.985, 1.261, 22.001], [3.174, 1.261, 23.523], [9.468, 1.017, 19.575], [4.37, 4.987, 18.701], [6.986, 4.761, 21.999], [1.712, 5.184, 17.062], [10.367, 7.064, 19.545], [0.446, 10.225, 19.325], [0.319, 10.009, 21.51], [6.66, 4.887, 19.914], [0.319, 6.511, 21.51], [8.428, 4.763, 23.525], [7.642, 9.973, 19.187], [6.983, 8.262, 22.003], [1.737, 4.758, 21.994], [2.033, 0.748, 19.897], [0.803, 1.871, 16.415], [9.725, 8.86, 16.266], [6.075, 2.526, 17.235], [4.319, 10.01, 23.1], [9.379, 8.77, 19.589], [7.888, 5.126, 16.712], [0.798, 2.638, 18.287], [4.356, 1.425, 16.808], [1.736, 1.261, 21.993], [9.572, 6.511, 23.097], [10.49, 5.042, 14.884], [5.616, 4.76, 23.47], [9.758, 5.177, 18.865], [4.319, 6.509, 23.1], [5.571, 3.009, 21.515], [5.991, 3.034, 19.281], [4.125, 8.089, 19.52], [6.751, 1.246, 19.94], [3.174, 8.26, 23.522], [1.427, 8.356, 19.849], [0.367, 1.261, 23.465], [5.504, 10.379, 15.762], [6.084, 7.211, 17.352], [6.875, 8.193, 19.896], [9.862, 3.154, 19.527], [2.847, 10.01, 21.71], [8.096, 10.011, 21.713], [5.615, 8.26, 23.475], [9.414, 3.488, 14.422], [2.554, 9.334, 16.022], [1.623, 4.642, 19.926], [9.659, 3.174, 16.38], [10.29, 7.039, 13.466], [4.959, 2.2, 14.66], [1.236, 8.224, 15.399], [5.231, 4.674, 15.596], [7.76, 3.248, 16.821], [4.661, 0.349, 14.154], [0.499, 0.001, 17.127], [2.89, 6.048, 15.315], [6.82, 6.365, 11.684], [5.369, 8.884, 16.859], [6.53, 6.082, 15.931], [8.072, 3.068, 18.659], [5.215, 10.117, 12.601], [8.24, 9.686, 17.319], [2.996, 0.381, 15.088], [5.799, 4.334, 13.097]]}, "structure_after_r2SCAN": {"cell_angstrom": [10.5, 10.5, 29.0], "elements": "O O O Si O Si Si Si Si O O O Si O O Si O O Si O Si O O Si O Si O Si O Si O O O O O Si O O Si O Si O O O O O O Si O O O O O O O Si O Si Si Si Si O Si O O O O O Si O O O O Hf O Hf Hf O O O O O O O O O Hf Hf O O O Hf O Hf O O O O Hf O Hf O O O Hf O Hf Hf O O O O Hf Hf Hf O Hf Hf O Hf O O O Hf Hf Hf O O O Hf O Hf O O O O O O O O Hf O O O Ga Ga O O Pr O O O Ga Ga O Pr O Ga Ga O O O O O", "tags": "10100111100101111100001100001000111111010101001000010001111010110101010022122122122221112121112222212211211121221221111211112212122111212111122211111111111111111111", "positions_angstrom": [[2.855, 5.148, 10.481], [8.64, 5.703, 7.754], [1.907, 9.695, 9.33], [5.654, 4.928, 6.945], [6.681, 10.021, 9.054], [6.099, 0.991, 9.316], [10.432, 3.257, 11.538], [2.863, 6.249, 11.685], [1.61, 4.812, 9.472], [6.353, 4.644, 8.391], [8.553, 8.902, 7.636], [1.215, 2.539, 12.32], [1.719, 0.686, 8.735], [10.154, 1.477, 14.403], [9.431, 6.869, 11.47], [9.775, 0.248, 13.353], [4.784, 0.966, 10.24], [0.492, 0.042, 12.279], [2.967, 1.622, 6.166], [2.766, 3.223, 5.855], [8.082, 9.222, 9.134], [2.188, 3.916, 8.224], [7.782, 7.742, 9.725], [1.579, 1.094, 11.655], [8.873, 7.211, 5.607], [7.969, 4.474, 8.601], [9.904, 9.843, 5.595], [2.728, 4.519, 6.809], [9.398, 3.862, 12.595], [0.227, 0.651, 6.136], [0.451, 7.987, 6.977], [4.494, 1.259, 5.673], [9.699, 2.112, 10.671], [9.006, 10.173, 10.06], [8.282, 4.934, 10.094], [2.804, 8.396, 9.592], [1.606, 1.531, 10.081], [7.372, 3.091, 14.733], [8.563, 2.838, 6.213], [2.982, 0.359, 11.954], [8.208, 5.837, 6.184], [7.235, 1.705, 10.236], [2.876, 1.287, 7.76], [8.469, 0.678, 12.467], [8.455, 3.114, 7.827], [5.592, 3.574, 6.079], [1.948, 5.98, 12.994], [9.53, 8.482, 6.423], [0.432, 0.506, 7.752], [6.58, 5.996, 6.136], [1.726, 0.815, 5.474], [2.271, 7.561, 10.897], [4.114, 5.325, 7.07], [0.811, 6.047, 8.763], [7.326, 1.817, 5.798], [8.116, 6.479, 10.695], [6.281, 6.604, 14.163], [4.328, 10.266, 11.217], [5.822, 5.888, 12.783], [1.43, 6.865, 7.511], [8.562, 1.022, 10.865], [1.761, 5.754, 6.36], [5.767, 3.432, 14.382], [0.476, 4.246, 10.428], [8.563, 4.352, 5.528], [4.33, 6.4, 12.362], [5.712, 1.647, 7.912], [4.198, 8.975, 10.217], [5.797, 2.002, 6.341], [9.547, 9.404, 14.206], [2.737, 7.598, 8.141], [9.898, 2.016, 5.832], [7.968, 2.794, 21.572], [9.442, 9.793, 22.957], [3.847, 7.871, 15.897], [9.444, 2.793, 22.957], [1.604, 8.043, 21.854], [5.523, 9.843, 18.244], [0.238, 4.541, 23.325], [2.718, 6.293, 21.569], [10.401, 7.229, 17.452], [5.438, 6.295, 21.375], [8.296, 1.044, 23.386], [3.045, 4.543, 23.383], [7.966, 6.296, 21.573], [8.964, 6.965, 15.434], [2.538, 3.776, 18.274], [5.407, 6.396, 19.215], [0.237, 8.044, 23.328], [4.01, 2.034, 18.628], [5.437, 9.793, 21.376], [3.785, 9.761, 19.415], [3.104, 10.047, 17.506], [9.849, 5.418, 16.605], [0.191, 2.792, 21.369], [5.486, 1.043, 23.332], [2.72, 2.793, 21.569], [8.297, 8.045, 23.386], [4.191, 2.792, 22.959], [2.579, 2.445, 16.416], [6.855, 1.044, 21.861], [3.044, 1.044, 23.382], [9.362, 0.811, 19.444], [4.234, 4.833, 18.519], [6.856, 4.544, 21.859], [1.608, 5.003, 16.951], [10.279, 6.855, 19.4], [0.33, 10.014, 19.184], [0.188, 9.792, 21.37], [6.528, 4.67, 19.776], [0.189, 6.294, 21.37], [8.298, 4.546, 23.385], [7.533, 9.755, 19.057], [6.853, 8.045, 21.862], [1.607, 4.542, 21.854], [1.903, 0.55, 19.761], [0.72, 1.684, 16.297], [9.637, 8.685, 16.142], [5.974, 2.349, 17.087], [4.188, 9.793, 22.96], [9.272, 8.551, 19.453], [7.806, 4.948, 16.605], [0.684, 2.44, 18.153], [4.258, 1.252, 16.679], [1.606, 1.044, 21.853], [9.442, 6.294, 22.957], [10.46, 4.879, 14.765], [5.486, 4.542, 23.33], [9.672, 4.979, 18.721], [4.189, 6.292, 22.96], [5.441, 2.792, 21.375], [5.9, 2.81, 19.143], [4.021, 7.868, 19.393], [6.643, 1.03, 19.805], [3.044, 8.043, 23.381], [1.331, 8.153, 19.716], [0.237, 1.044, 23.325], [5.414, 10.232, 15.649], [6.0, 7.034, 17.238], [6.763, 7.98, 19.768], [9.754, 2.949, 19.392], [2.716, 9.794, 21.57], [7.966, 9.794, 21.573], [5.485, 8.043, 23.334], [9.348, 3.339, 14.323], [2.498, 9.156, 15.882], [1.507, 4.429, 19.794], [9.567, 3.018, 16.25], [10.313, 6.907, 13.431], [4.868, 2.074, 14.5], [1.183, 8.034, 15.288], [5.128, 4.54, 15.454], [7.664, 3.071, 16.687], [4.591, 0.226, 14.037], [0.386, -0.186, 16.997], [2.853, 5.872, 15.226], [6.802, 6.314, 11.618], [5.316, 8.713, 16.715], [6.466, 5.914, 15.828], [7.968, 2.87, 18.523], [5.242, 10.007, 12.522], [8.131, 9.469, 17.19], [2.926, 0.22, 14.968], [5.74, 4.243, 12.968]]}, "notes_on_the_results": {"known_limit": "Where our DFT code holds a lanthanide's 4f shell in the core, it uses pslibrary's PAW files with an added f projector. That projector was set by agreement with VASP, so a repeat in VASP isn't wholly independent. "}, "run_times": ["melt and quench of 2 cells with the learned potential PET-MAD, 64 runs (164 atoms): 2,189 to 5,315 s each on 4 vCPUs (AMD EPYC, Intel Xeon).", "r²SCAN relaxation in our DFT code, 127 runs (164 atoms): 112 to 1,288 s each on 16 vCPUs (AMD EPYC, Intel Xeon).", "HSE06 single point in our DFT code, 4 runs (164 atoms): 423 to 804 s each on 16 vCPUs (AMD EPYC, Intel Xeon).", "r²SCAN relaxation in our DFT code (164 atoms): 599 s on 16 vCPUs (AMD EPYC)."]}